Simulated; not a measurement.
{"property": "hyperfine couplings of a paramagnetic defect, as ESR and ENDOR would see them", "host": "monoclinic HfO₂", "formula": "HfO2", "defect": "Lu on a site of Hf next to Si on a site of Hf", "symbol": "Lu_Hf–Si_Hf", "charge": 0, "spin_S": "1/2", "method": "Every coupling is calculated by DFT, and not measured, in the plane-wave PAW program VASP 6.6.1 (a patched build), with the tensors as in Szász, Hornos, Marsman and Gali (Phys. Rev. B 88, 075202). Each is under its method's name: the screened hybrid HSE06; DD-PBE0, an unscreened hybrid with a share of 1/ε∞ = 0.22 of exact exchange (with ε∞ from r²SCAN in our DFT code); the meta-GGA r²SCAN; or the GGA PBEsol. With less exact exchange a trapped carrier tends to spread further. The cell has 144 sites, on r²SCAN's lattice from our DFT code, with the Γ point alone, a cutoff of 400 eV and the PAW files Hf_sv, Lu, O and Si_GW. The starting structure and the spin came from an earlier search over sites, shapes and spins, in r²SCAN and HSE06 in our DFT code. HSE06 relaxed it at that spin, aiming at forces under 0.05 eV/Å. Each method was then made self-consistent at that one structure and spin, from HSE06's orbitals. The contact term includes VASP's perturbative term for the core's polarisation at O, which VASP finds with a GGA's potential in every method. It leaves out the frozen core's polarisation at Hf, Lu and Si. No quadrupole coupling is given for Lu and Hf, as the field gradient there depends too much on the PAW file or on spin–orbit coupling. The calculation is scalar-relativistic, with no spin–orbit coupling, and so has no g shift and no orbital term. It has no vibrations either. Nuclear spins, moments and abundances are from EasySpin's table, after Stone (IAEA INDC(NDS)-0658 and 0650).", "lab_check": "For nuclei other than transition-metal guests' own, the method passed its check against 73 measured couplings of 45 centres: HSE06's median error in a coupling's size was 7%, with 65 within 30%. DD-PBE0's was 7%, r²SCAN's 10% and PBEsol's 19%. HSE06's median error in 16 measured quadrupole couplings' sizes was 8%, and 58 of 71 centres had the point group of their source's model. Signs weren't checked, and many of the measured values were read from abstracts or from others' tables. Another 8 measured centres have no finished calculation.", "known_error": "In tests in HSE06 on a few centres, the largest coupling of the atom with the most spin changed by up to 7% in a cell twice as large (5 centres, in SiC, AlN, Si₃N₄ and HfO₂), by up to 3% with a higher cutoff and finer grids (9 centres), and by under 1% when relaxed further (10). In the first two of those tests, weaker couplings changed by up to 11% and 6%. All of those were at the Γ point. For five more centres in smaller cells of InGaZnO₄, In₂O₃ and ZnO, three of them at a mean-value point, the higher cutoff and finer grids changed none by over 4%. In narrower gaps the spin reaches further, and the errors are larger: for Se⁺ in Si, in PBEsol, 512 sites on a mesh changed the nearest Si's coupling by about 20%, and a weaker one by over a factor of two. Each PAW file was tested on a few small radicals or free ions, against all-electron X2C in PySCF in the same functional, with the coupling's operator by our own code. Each isotope below has VASP's error in a for the worst test with s-like spin, and for the worst with pure p or d spin, whose a comes from polarisation alone, where there was such a test. Those errors are percentages of the all-electron HSE06 value, and a positive one lies on the side away from zero. With p or d spin, much of r²SCAN's and PBEsol's difference from HSE06 in a is this error in the core's treatment, so b and the atoms' spins compare the functionals more fairly. The field gradients weren't tested in that way. Quadrupole couplings of B, Zn, Ga, Ge and In may be somewhat off. Searching 61 defects again, with three times the random moves, found a lower state at 7 of their 183 stable charges (4%).", "definitions": "Couplings are for H = S·A·I, with the state's whole spin S, and include the sign of the isotope's magnetic moment. The isotropic part a is the contact term. The axial part b is half of the dipolar principal value of largest size, so an axial tensor has a + 2b along its axis and a − b across it. At g = 2, 28.0 MHz splits a line by 1 mT. Vzz is the electric field gradient's principal value of largest size, and η is |Vxx − Vyy|/|Vzz|. In the methods other than HSE06, b and Vzz are from the principal values whose axes lie nearest to HSE06's. An atom's spin is the net spin, in electrons, of all the space that is nearer to it than to any other atom, so a vacancy's is shared among its neighbours. The parts by angular momentum are those within its PAW sphere, which misses much of a diffuse orbital and can take in some of a neighbour's. Places are in Å from the defect's middle. They and the axes are in the Cartesian frame of the primitive cell below. A small v is a vacancy.", "notes": ["The search met a lower state, at this charge or another, in which the host had rearranged further or another defect had formed. That state wasn't taken as a start."], "structure_in_HSE06": {"in_words": "One Si lies 0.46 Å from a 7-fold site of Hf, with 5 O at 1.67 to 1.84 Å. One Lu lies on a 7-fold site of Hf, with 7 O at 2.13 to 2.85 Å. Those two atoms are 4.06 Å apart.", "atoms_as_element_x_y_z_spin": ["Si 1.37 -1.47 -0.30 0.00", "Lu -1.37 1.47 0.30 0.00", "O -0.12 -2.22 -0.38 0.01", "O 1.02 -0.03 0.62 0.48", "O 2.46 -2.51 -1.26 0.00", "O 0.87 -0.55 -1.80 0.02", "O 2.14 -2.35 1.12 0.00", "O -0.13 3.04 -0.44 0.00", "O -0.52 2.12 2.21 0.00", "O -2.03 -0.06 -1.14 0.00", "O -2.95 2.64 1.34 0.00", "O -2.53 2.57 -1.35 0.00", "O -2.48 -0.11 1.55 0.00", "O 3.26 0.10 -1.17 0.00", "O 2.85 0.13 1.69 0.48"]}, "spin_on_all_atoms_by_element": {"HSE06": {"Hf": -0.02, "Lu": 0.0, "O": 1.02, "Si": 0.0}, "DD-PBE0": {"Hf": -0.02, "Lu": 0.0, "O": 1.02, "Si": 0.0}, "r²SCAN": {"Hf": -0.02, "Lu": 0.0, "O": 1.02, "Si": -0.01}, "PBEsol": {"Hf": -0.01, "Lu": 0.01, "O": 1.01, "Si": 0.0}}, "isotopes": {"²⁹Si": {"I": "1/2", "γ/2π_MHz/T": -8.465, "natural_abundance_percent": 4.6832, "tests_on_radicals": {"with s-like spin": {"all_electron_a_in_HSE06_MHz": -416, "VASP's_error_percent": {"HSE06": 1, "r²SCAN": -5, "PBEsol": 2}}, "with pure p spin": {"all_electron_a_in_HSE06_MHz": -145, "VASP's_error_percent": {"HSE06": 3, "r²SCAN": -15, "PBEsol": 8}}, "VASP's_error_in_b_in_HSE06_percent": -1}}, "¹⁷⁵Lu": {"I": "7/2", "γ/2π_MHz/T": 4.862, "Q_barn": 3.49, "natural_abundance_percent": 97.41, "tests_on_radicals": {"with pure d spin": "none", "with s-like spin": {"all_electron_a_in_HSE06_MHz": 5765, "VASP's_error_percent": {"HSE06": 9, "r²SCAN": 11, "PBEsol": 10}}, "VASP's_error_in_b_in_HSE06_percent": 13}}, "¹⁷O": {"I": "5/2", "γ/2π_MHz/T": -5.774, "Q_barn": -0.0256, "natural_abundance_percent": 0.038, "tests_on_radicals": {"with s-like spin": {"all_electron_a_in_HSE06_MHz": -275, "VASP's_error_percent": {"HSE06": 3, "r²SCAN": 15, "PBEsol": 6}}, "with pure p spin": {"all_electron_a_in_HSE06_MHz": -58.8, "VASP's_error_percent": {"HSE06": 5, "r²SCAN": 69, "PBEsol": 19}}, "VASP's_error_in_b_in_HSE06_percent": 2}}, "¹⁷⁷Hf": {"I": "7/2", "γ/2π_MHz/T": 1.728, "Q_barn": 3.37, "natural_abundance_percent": 18.6, "tests_on_radicals": {"with pure d spin": "none", "with s-like spin": {"all_electron_a_in_HSE06_MHz": 511, "VASP's_error_percent": {"HSE06": 10, "r²SCAN": 10, "PBEsol": 12}}, "VASP's_error_in_b_in_HSE06_percent": -7}}}, "about_the_shells": "No symmetry was imposed on the runs. The approximate point group has those of the crystal's operations that keep the nearby atoms within 0.07 Å (0.2 Å in a flexible network, if its bonds match), and the main spins and their couplings within 15%, in HSE06 or on a mesh if one was run. Spins and tensors are averaged over it, since the supercell and its k-point often have less symmetry than the defect. Where they split like nuclei by more than that, the group found is too low. A shell is the nuclei of one element that lie about as far from the defect's middle and whose principal values match within about 5% of the largest, by symmetry or by chance. Its values are their mean, and its place, neighbours and axis are those of one of them. Only the defect's own atoms, those with the most spin and the most strongly coupled are given, and none that lies nearly as close to the defect's image in the next cell. The values are for one frozen structure, whose spin can be gathered on fewer atoms than ESR finds. A real centre that hops or tunnels between like distortions shows their average, and one on another of the host's sites may differ.", "approximate_point_group": "C1", "shells": [{"nucleus": "²⁹Si", "count": 1, "role": "the defect's own", "place_Å": "1.37 -1.47 -0.30", "from_the_nearest_atom_with_the_most_spin_Å": 2.95, "neighbours": "5 O at 1.67 to 1.84 Å", "spin_on_each_atom": {"HSE06": -0.004, "DD-PBE0": -0.004, "r²SCAN": -0.005, "PBEsol": -0.002}, "spin_in_its_sphere_in_HSE06": {"s": -0.002, "p": -0.004}, "isotropic_a_MHz": {"HSE06": 18.6, "DD-PBE0": 18.1, "r²SCAN": 19.1, "PBEsol": 16.3}, "axial_b_MHz": {"HSE06": -0.39, "DD-PBE0": -0.41, "r²SCAN": -0.29, "PBEsol": -0.39}, "principal_values_in_HSE06_MHz": [19.2, 18.7, 17.8], "axis_of_b_in_HSE06": "-0.27 0.74 0.61"}, {"nucleus": "¹⁷⁵Lu", "count": 1, "role": "the defect's own", "place_Å": "-1.37 1.47 0.30", "from_the_nearest_atom_with_the_most_spin_Å": 4.64, "neighbours": "7 O at 2.13 to 2.85 Å", "spin_on_each_atom": {"HSE06": 0.003, "DD-PBE0": 0.003, "r²SCAN": 0.004, "PBEsol": 0.005}, "spin_in_its_sphere_in_HSE06": {"p": 0.001, "f": 0.001}, "isotropic_a_MHz": {"HSE06": 7.49, "DD-PBE0": 7.92, "r²SCAN": 9.84, "PBEsol": 11.7}, "axial_b_MHz": {"HSE06": 2.91, "DD-PBE0": 2.98, "r²SCAN": 3.43, "PBEsol": 3.75}, "principal_values_in_HSE06_MHz": [13.3, 4.69, 4.46], "axis_of_b_in_HSE06": "0.84 -0.53 0.14"}, {"nucleus": "¹⁷O", "count": 1, "role": "the one with the most spin in HSE06", "place_Å": "2.85 0.13 1.69", "neighbours": "3 Hf at 2.11 to 2.16 Å and 1 O at 2.12 Å", "spin_on_each_atom": {"HSE06": 0.485, "DD-PBE0": 0.482, "r²SCAN": 0.47, "PBEsol": 0.442}, "spin_in_its_sphere_in_HSE06": {"s": 0.013, "p": 0.418}, "isotropic_a_MHz": {"HSE06": -76.3, "DD-PBE0": -72.7, "r²SCAN": -97.1, "PBEsol": -52.5}, "core's_part_of_a_in_HSE06_MHz": 68.3, "axial_b_MHz": {"HSE06": -79.9, "DD-PBE0": -79.4, "r²SCAN": -77.4, "PBEsol": -70.3}, "principal_values_in_HSE06_MHz": [-236, 3.89, 3.43], "axis_of_b_in_HSE06": "0.77 0.26 0.59", "quadrupole_coupling_eQVzz/h_MHz": {"HSE06": -6.78, "DD-PBE0": -6.73, "r²SCAN": -6.39, "PBEsol": -5.75}, "η_in_HSE06": 0.2}, {"nucleus": "¹⁷O", "count": 1, "place_Å": "1.02 -0.03 0.62", "from_the_nearest_atom_with_the_most_spin_Å": 2.12, "neighbours": "1 Si at 1.74 Å, 1 Hf at 2.24 Å and 1 Lu at 2.85 Å", "spin_on_each_atom": {"HSE06": 0.48, "DD-PBE0": 0.477, "r²SCAN": 0.461, "PBEsol": 0.437}, "spin_in_its_sphere_in_HSE06": {"s": 0.012, "p": 0.409}, "isotropic_a_MHz": {"HSE06": -68.2, "DD-PBE0": -64.6, "r²SCAN": -88.5, "PBEsol": -44.8}, "core's_part_of_a_in_HSE06_MHz": 66.9, "axial_b_MHz": {"HSE06": -78.3, "DD-PBE0": -77.6, "r²SCAN": -75.1, "PBEsol": -68.6}, "principal_values_in_HSE06_MHz": [-225, 10.3, 9.88], "axis_of_b_in_HSE06": "0.87 0.04 0.49", "quadrupole_coupling_eQVzz/h_MHz": {"HSE06": 8.35, "DD-PBE0": 8.29, "r²SCAN": 7.93, "PBEsol": 7.51}, "η_in_HSE06": 0.58}, {"nucleus": "¹⁷⁷Hf", "count": 1, "place_Å": "1.16 1.06 2.56", "from_the_nearest_atom_with_the_most_spin_Å": 2.12, "neighbours": "7 O at 2.02 to 2.27 Å", "spin_on_each_atom": {"HSE06": -0.015, "DD-PBE0": -0.015, "r²SCAN": -0.013, "PBEsol": -0.01}, "spin_in_its_sphere_in_HSE06": {"s": -0.001, "p": -0.001, "d": -0.014}, "isotropic_a_MHz": {"HSE06": -22.1, "DD-PBE0": -21.2, "r²SCAN": -19.3, "PBEsol": -15.1}, "axial_b_MHz": {"HSE06": 0.77, "DD-PBE0": 0.75, "r²SCAN": 0.72, "PBEsol": 0.63}, "principal_values_in_HSE06_MHz": [-23.6, -22.1, -20.6]}, {"nucleus": "¹⁷⁷Hf", "count": 1, "place_Å": "3.32 -1.51 2.94", "from_the_nearest_atom_with_the_most_spin_Å": 2.11, "neighbours": "7 O at 2.02 to 2.32 Å", "spin_on_each_atom": {"HSE06": -0.002, "DD-PBE0": -0.001, "r²SCAN": -0.002, "PBEsol": 0.0}, "spin_in_its_sphere_in_HSE06": {"d": -0.002}, "isotropic_a_MHz": {"HSE06": -9.57, "DD-PBE0": -9.39, "r²SCAN": -11.1, "PBEsol": -9.4}, "axial_b_MHz": {"HSE06": 0.7, "DD-PBE0": 0.71, "r²SCAN": 0.64, "PBEsol": 0.67}, "principal_values_in_HSE06_MHz": [-10.6, -10.0, -8.17], "axis_of_b_in_HSE06": "0.31 0.89 -0.34"}, {"nucleus": "¹⁷⁷Hf", "count": 1, "place_Å": "3.75 1.50 0.28", "from_the_nearest_atom_with_the_most_spin_Å": 2.16, "neighbours": "7 O at 2.05 to 2.23 Å", "spin_on_each_atom": {"HSE06": -0.005, "DD-PBE0": -0.004, "r²SCAN": -0.004, "PBEsol": -0.003}, "spin_in_its_sphere_in_HSE06": {"d": -0.004}, "isotropic_a_MHz": {"HSE06": -9.29, "DD-PBE0": -9.05, "r²SCAN": -9.74, "PBEsol": -8.27}, "axial_b_MHz": {"HSE06": -0.46, "DD-PBE0": -0.45, "r²SCAN": -0.47, "PBEsol": -0.38}, "principal_values_in_HSE06_MHz": [-10.2, -8.93, -8.74], "axis_of_b_in_HSE06": "0.41 0.77 -0.49"}, {"nucleus": "¹⁷O", "count": 1, "place_Å": "5.04 -0.42 3.22", "from_the_nearest_atom_with_the_most_spin_Å": 2.72, "neighbours": "3 Hf at 2.05 to 2.12 Å", "spin_on_each_atom": {"HSE06": 0.015, "DD-PBE0": 0.015, "r²SCAN": 0.018, "PBEsol": 0.022}, "spin_in_its_sphere_in_HSE06": {"s": 0.001, "p": 0.013}, "isotropic_a_MHz": {"HSE06": -3.59, "DD-PBE0": -3.49, "r²SCAN": -4.55, "PBEsol": -2.62}, "core's_part_of_a_in_HSE06_MHz": 2.09, "axial_b_MHz": {"HSE06": -2.74, "DD-PBE0": -2.8, "r²SCAN": -3.33, "PBEsol": -3.65}, "principal_values_in_HSE06_MHz": [-9.06, -0.91, -0.8], "axis_of_b_in_HSE06": "0.75 -0.43 0.50", "quadrupole_coupling_eQVzz/h_MHz": {"HSE06": -0.74, "DD-PBE0": -0.7, "r²SCAN": -0.56, "PBEsol": -0.5}, "η_in_HSE06": 0.71}], "agreement_between_methods": {"about": "Each is against HSE06. The overlap is 1 − Σ|s − s′|/Σ(|s| + |s′|) over all atoms, and is 1 where their spins are the same. The counts and the mean are over the shells above that have a principal value of 5 MHz or more in HSE06, and the mean is of the changes' sizes, in the principal value whose axis lies nearest to that of HSE06's largest. DD-PBE0 has nearly HSE06's share of exact exchange in this host, so their agreement is little test.", "DD-PBE0": {"overlap_of_the_atoms'_spins": 0.99, "shells_with_the_same_sign_of_a": "8 of 8", "same_strongest_shell": true, "mean_change_in_the_largest_principal_value_percent": 2}, "r²SCAN": {"overlap_of_the_atoms'_spins": 0.97, "shells_with_the_same_sign_of_a": "8 of 8", "same_strongest_shell": true, "mean_change_in_the_largest_principal_value_percent": 12}, "PBEsol": {"overlap_of_the_atoms'_spins": 0.92, "shells_with_the_same_sign_of_a": "8 of 8", "same_strongest_shell": true, "mean_change_in_the_largest_principal_value_percent": 19}}, "host_crystal": {"space_group": "P2_1/c", "primitive_cell_Å": ["5.1136 0.0000 -0.0068", "0.0000 5.1816 0.0000", "-0.8647 0.0000 5.2237"], "supercell_matrix": [[-1, 2, -1], [1, 2, 1], [2, -1, -1]], "nearest_image_Å": 12.4}, "run_times": ["a rough start in PBEsol or PBEsol+U, an HSE06 relaxation, and the couplings in HSE06 and then in the three other methods, in VASP (144 atoms): 15,845 s on 16 vCPUs (AMD EPYC)."]}